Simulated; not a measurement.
{"formula": "NaMn2H2Si3BO11", "space_group": "P-1", "property": "relaxed structure and formation energy", "method": {"name": "r²SCAN+U (U = 1.7 eV on Mn)", "program": "dft", "known_error": "On oxides and halides with a U in our tests, it missed measured formation enthalpies by 0.03 eV per atom and volumes by 1% on average. Its competing phases and elements may have used one too. Put on one zero, their energies agreed within 0.13 meV per atom in nine of ten, but about one magnetic run in fifty ended in another state."}, "notes": ["The hull is built from a list of measured and predicted phases of these elements, in the same method. Most of those were relaxed by a learned potential and then loosely by DFT, which in a few left the potential's cell as it was.", "The energies of the metals with a U, and of O₂, F₂ and Cl₂, each have a shift that is fitted to measured formation enthalpies.", "A label such as Mn1 counts that element's sites, in the structure's order.", "Our list of phases has no other structure of this formula, so none was compared.", "In our tests on oxides of divalent Mn or Ni, the gap in r²SCAN with a U was mostly too narrow, by up to 1.8 eV.", "r²SCAN+U can choose the wrong magnetic order, or give one to a crystal that really has none."], "caution": "Some of these results are doubtful; see the notes after them.", "values": {"formation_energy_eV_per_atom": -2.513, "energy_above_hull_meV_per_atom": 0, "band_gap_eV": 3.48, "gap_is_direct": true, "least_direct_gap_eV": 3.48, "density_g_per_cm3": 3.18, "volume_Å3_per_atom": 10.59, "magnetic_order": "ferromagnetic", "kind_of_order_is_decided_in_this_method": false, "net_moment_μB_per_formula_unit": 10.0, "dimensions_of_bonding": 3, "is_polar": false, "nearest_neighbours_Å": {"H–O": 0.97, "B–O": 1.44, "Si–O": 1.6, "Mn–O": 2.15, "Na–O": 2.31}, "neighbours": {"Na": "7 O at 2.31 to 2.73 Å", "Mn1": "6 O at 2.17 to 2.34 Å [MnO₆ octahedron, angles 77 to 103°]", "Mn2": "6 O at 2.15 to 2.27 Å [MnO₆ octahedron, angles 75 to 106°]", "H1 and H2": "1 O at 0.97 to 0.98 Å, facing 1 O at 1.93 to 1.94 Å (O–H···O 139 to 167°)", "Si1, Si2 and Si3": "4 O at 1.60 to 1.65 Å [SiO₄ tetrahedron, angles 102 to 116°]", "B": "4 O at 1.44 to 1.50 Å", "O1 and O9": "1 Si at 1.61 to 1.62 Å and 3 Mn at 2.15 to 2.34 Å", "O2, O6 and O10": "2 Si at 1.63 to 1.65 Å (129 to 140° apart) and 1 Na at 2.44 to 2.73 Å", "O3": "1 B at 1.44 Å, 1 Si at 1.60 Å (B–O–Si 138°) and 1 Na at 2.31 Å", "O4": "1 Si at 1.62 Å, 2 Mn at 2.17 and 2.21 Å and 1 Na at 2.37 Å", "O5 and O7": "1 H at 0.97 to 0.98 Å, 1 B at 1.48 to 1.50 Å, 1 Mn at 2.23 to 2.27 Å and 1 Na at 2.45 to 2.58 Å", "O8": "1 Si at 1.61 Å and 2 Mn at 2.17 and 2.21 Å", "O11": "1 B at 1.47 Å and 1 Si at 1.61 Å (B–O–Si 130°)"}, "shortest_distances_of_other_pairs_Å": {"Na–B": 2.91, "Si–Si": 2.98, "Na–Si": 3.15, "Na–Mn": 3.21, "Mn–Si": 3.23, "Mn–Mn": 3.32}, "lowest_mixture_of_other_formulas": [{"formula": "Mn2SiO3(OH)2·H2O", "space_group": "Pca2_1", "share_of_atoms": 0.325, "formation_energy_eV_per_atom": -1.875, "structure_is_from": "the Materials Project"}, {"formula": "NaSiBO4", "space_group": "P2_1/c", "share_of_atoms": 0.263, "formation_energy_eV_per_atom": -2.81}, {"formula": "MnSiO3", "space_group": "P-1", "share_of_atoms": 0.25, "formation_energy_eV_per_atom": -2.711, "structure_is_from": "the Materials Project"}, {"formula": "NaSi3BO8", "space_group": "P-1", "share_of_atoms": 0.163, "formation_energy_eV_per_atom": -2.954, "structure_is_from": "the Materials Project"}], "energy_above_that_mixture_meV_per_atom": -8}, "structure": {"cell": {"a": 6.846, "b": 7.55, "c": 8.886, "alpha": 100.02, "beta": 103.27, "gamma": 102.75}, "sites": [["Na", "2i", 0.1186, 0.3503, 0.1853], ["Mn", "2i", 0.1314, 0.8766, 0.6113], ["Mn", "2i", 0.3764, 0.1305, 0.4036], ["H", "2i", 0.2938, 0.8643, 0.925], ["H", "2i", 0.4756, 0.212, 0.19], ["Si", "2i", 0.01, 0.7368, 0.2247], ["Si", "2i", 0.2701, 0.4733, 0.6165], ["Si", "2i", 0.455, 0.7414, 0.2134], ["B", "2i", 0.2887, 0.1311, 0.9712], ["O", "2i", 0.0793, 0.9199, 0.369], ["O", "2i", 0.0958, 0.4477, 0.7184], ["O", "2i", 0.1399, 0.2365, 0.9321], ["O", "2i", 0.1847, 0.3155, 0.4505], ["O", "2i", 0.2018, 0.9329, 0.8756], ["O", "2i", 0.2013, 0.6769, 0.1686], ["O", "2i", 0.3326, 0.1358, 0.1432], ["O", "2i", 0.3266, 0.6868, 0.6021], ["O", "2i", 0.4433, 0.0782, 0.6384], ["O", "2i", 0.4783, 0.4371, 0.7302], ["O", "2i", 0.4896, 0.2178, 0.9462]], "relaxed_in": "r²SCAN+U (U = 1.7 eV on Mn)", "before_relaxation": {"source": "a calculated one from the Materials Project", "space_group": "P-1", "cell": {"a": 6.921, "b": 7.635, "c": 9.021, "alpha": 100.29, "beta": 102.32, "gamma": 102.71}, "sites": [["Na", "2i", 0.1126, 0.3513, 0.1852], ["Mn", "2i", 0.1293, 0.8755, 0.6097], ["Mn", "2i", 0.381, 0.1305, 0.4016], ["H", "2i", 0.2972, 0.8627, 0.9164], ["H", "2i", 0.4526, 0.2379, 0.1827], ["Si", "2i", 0.0174, 0.7411, 0.2274], ["Si", "2i", 0.2689, 0.4716, 0.6171], ["Si", "2i", 0.4616, 0.7432, 0.2161], ["B", "2i", 0.2781, 0.1271, 0.9668], ["O", "2i", 0.0861, 0.9222, 0.3722], ["O", "2i", 0.0921, 0.4441, 0.718], ["O", "2i", 0.1263, 0.2278, 0.9265], ["O", "2i", 0.1873, 0.3145, 0.4524], ["O", "2i", 0.1966, 0.9284, 0.8755], ["O", "2i", 0.2087, 0.679, 0.1713], ["O", "2i", 0.3216, 0.1418, 0.1396], ["O", "2i", 0.3266, 0.6854, 0.6043], ["O", "2i", 0.4404, 0.0779, 0.6358], ["O", "2i", 0.4755, 0.4378, 0.7308], ["O", "2i", 0.4775, 0.2142, 0.9404]]}}, "notes_on_the_results": {"notes": ["DFT reaches this structure both by itself and after a learned potential has taken the relaxation's first steps. No distortion of lower symmetry was looked for, except any that an order of spins or orbitals brings, so the crystal may be unstable against one.", "Another state ties with parallel spins, which are shown by convention.", "Through its 7 O, Na shares edges with 2 Mn, 2 Si and 1 B, and corners with 4 Si and 1 B. Through its 6 O, each Mn shares edges with 1 Na and 4 Mn, and corners with 5 Si and 1 B. Through its 4 O, Si1 shares an edge with 1 Na, and corners with 1 Na, 3 Mn, 2 Si (Si–O–Si 129 to 140°) and 1 B. Through its 4 O, Si2 shares corners with 3 Na, 4 Mn and 2 Si (Si–O–Si 129 to 137°). Through its 4 O, Si3 shares an edge with 1 Na, and corners with 3 Mn, 2 Si (Si–O–Si 137 to 140°) and 1 B. Through its 4 O, B shares an edge with 1 Na, and corners with 1 Na, 2 Mn and 2 Si.", "The formation energy is relative to bcc Na, Mn's fitted energy, H₂ molecules, diamond Si, α-rhombohedral B and O₂'s fitted energy.", "The relaxed crystal is itself among the listed phases, one from the Materials Project, and the Materials Project or the COD lists a sample in its space group.", "The magnetic order is undecided, since the lowest states are too close to rank with confidence.", "The gap depends on the order: in r²SCAN+U and on the same k-points, another state, with opposed spins and no net moment, has a gap that is 0.23 eV wider.", "Occupations of the d shells' natural orbitals, out of 1 for each spin, with U = 1.7 eV on Mn: Mn1, majority 1.00 × 3, 0.99 × 2 and minority 0.08 × 2, 0.02 × 3; Mn2, majority 1.00 × 3, 0.99 × 2 and minority 0.08 × 2, 0.03, 0.02 × 2.", "The band gap is direct, at Γ. Both edges of the gap belong to the majority spin. The valence bands are as high at the zone-boundary point k = (0, 0, 0.5), to within 0.01 eV. Here k is in the reciprocal axes of the conventional cell."]}, "run_times": {"relaxation_and_ground_state": ["The learned potential PET-OMat, first guess at the structure, which DFT may not use (40 atoms): 16 s on 4 vCPUs (AMD EPYC).", "r²SCAN+U single point, 46 runs (spin-polarised): from 14 s (40 atoms, 36 k-points, light settings) to 1.7 min (80 atoms, 56 k-points) on 16 vCPUs (AMD EPYC), summing to 20 min.", "r²SCAN+U relaxation, 2 runs (40 atoms, spin-polarised, 6 steps): 25 s (18 k-points) and 42 s (36 k-points) on 16 vCPUs (AMD EPYC).", "r²SCAN+U single point with band energies, 2 runs (40 atoms, 112 k-points, spin-polarised): 53 s (bands at 14 k-points) and 82 s (bands at 105 k-points) on 16 vCPUs (AMD EPYC).", "Together these used 6.2 vCPU-hours."]}}